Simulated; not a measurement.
{"formula": "KBaPO4", "space_group": "Pnma", "property": "lattice thermal conductivity", "of": {"temperature_K": 600}, "method": {"name": "the phonons' Boltzmann equation with three-phonon, four-phonon and isotope scattering, and wave-like tunnelling between branches, on forces from r²SCAN", "program": "The DFT code, phono3py 4.13 and FourPhonon 1.3, with our own scripts for the force constants", "known_error": "In our tests near 300 K, some in PBEsol, crystals that were too anharmonic for this method or had imaginary modes came out at 0.3 to 4 times the measured value."}, "notes": ["An element's sites are numbered in the order in which the structure lists them.", "Wavevectors q are in the reciprocal axes of the conventional cell.", "The remaining notes are on the crystal's structure and ground state.", "The gap in r²SCAN is typically 20 to 30% too narrow, by our tests."], "caution": "Some of these results are doubtful; see the notes after them.", "structure": {"cell": {"a": 7.713, "b": 5.661, "c": 10.004}, "sites": [["K", "4c", 0.1606, 0.25, 0.0853], ["Ba", "4c", 0.4902, 0.25, 0.8062], ["P", "4c", 0.2362, 0.25, 0.4178], ["O", "4c", 0.0354, 0.25, 0.4152], ["O", "4c", 0.3016, 0.25, 0.5645], ["O", "8d", 0.1966, 0.5261, 0.8467]], "relaxed_in": "r²SCAN", "starting_structure": "a measured one from the Crystallography Open Database"}, "values": {"conductivity_W_per_m_K": null}, "ground_state": {"method": "r²SCAN", "program": "dft", "energy_above_hull_meV_per_atom": 0, "magnetic_order": "none"}, "notes_on_the_results": {"notes": ["The conductivity isn't settled, since the calculation gives its phonons a mean width of 10.5% of their frequencies, which is too wide for the method, whose limit is 8%. That width may be the method's error, since the crystal has stiff bonds, with phonons up to 1099 cm⁻¹, and where such bonds swing, as in a molecular ion, this method can overstate four-phonon scattering. Without four-phonon scattering, whose calculated rates are unsure once they are so high, the mean width would be 3.8%. The fitted force constants give no imaginary phonon.", "The solution itself came to 0.77 W/(m K), as a mean over directions. That and the figures below may be far off, and count as no values. In our tests, crystals that were too anharmonic mostly came out at 0.4 to 0.9 times their measured conductivities, but CuI at 4 times. The force constants were fitted to the forces in 50 randomly displaced supercells, with Born charges found by perturbation theory with r²SCAN.", "By direction, the solution came to 0.81 W/(m K) along a, 0.79 along b and 0.70 along c.", "The heat capacity is 2.38 MJ/(m³ K). In displacements as large as classical thermal motion's, the cubic forces are 20% of the harmonic ones. The strongest bonds set that figure, which says little of a loosely held atom. Over all the modes, most of which carry little heat, the phonons' widths are on average 10.5% of their frequencies, and would be 3.8% without four-phonon scattering. Four-phonon collisions make 29% of the scattering of those that carry the heat.", "Half of the heat is carried by phonons below 50 cm⁻¹, and nine tenths below 204, in a spectrum that reaches 1099 and whose widest gap runs from 576 to 926. Half is carried by free paths of over 3.8 nm, in modes that hold 0.62% of the heat capacity. Half is carried by phonons that are faster than 2.4 km/s, and half by those that live longer than 1.6 ps. These medians follow whichever modes still carry the heat, so more scattering can raise them.", "By frequency, in steps of 50 cm⁻¹ from zero, the shares of the heat are 50, 29, 6, 5, 5, 0, 0, 0 and 1%, with 4% above 450. By branch, counted from the lowest at each wavevector, the first 6 carry 19, 28, 19, 2, 2 and 2%, and the other 78 together 28%.", "These are the 8 modes with the largest shares of the heat on this mesh of 225 wavevectors, each with its number of equivalent wavevectors, its frequency, speed and lifetime, and their joint share: branch 3 at q = (0, 0, 1/5), ×2, 32 cm⁻¹, 4.6 km/s, 5.3 ps, 4.1%; branch 2 at q = (0, 1/9, 0), ×2, 19 cm⁻¹, 2.9 km/s, 12 ps, 3.7%; branch 3 at q = (1/5, 1/9, 0), ×4, 52 cm⁻¹, 4.5 km/s, 2.0 ps, 3.2%; branch 2 at q = (1/5, 0, 0), ×2, 25 cm⁻¹, 2.8 km/s, 7.6 ps, 3.0%; branch 2 at q = (0, 1/9, 1/5), ×4, 26 cm⁻¹, 2.7 km/s, 5.8 ps, 2.8%; branch 2 at q = (0, 0, 1/5), ×2, 19 cm⁻¹, 2.7 km/s, 10 ps, 2.8%; branch 3 at q = (1/5, 0, 1/5), ×4, 52 cm⁻¹, 3.9 km/s, 2.4 ps, 2.7%; branch 1 at q = (1/5, 0, 0), ×2, 25 cm⁻¹, 2.7 km/s, 7.3 ps, 2.6%. The modes nearest Γ also stand for the longer waves that the mesh misses, so their shares, and those of the lowest frequencies, depend on the mesh. The four-phonon rates are sampled at random, so the lifetime and share of a mode that is scattered mostly that way can be far off.", "It would be 35% higher without four-phonon scattering, the same with one isotope of each element, and the same by relaxation times. Tunnelling between modes gives 51% of it, or 0.39 W/(m K), which is left out of the shares of the heat above. Our own correction for the longest sound waves, which phono3py's mesh samples poorly, gives 8% of the conductivity. In grains of 100 nm, whose walls scatter every phonon, it is 0.74 W/(m K), or 96% as much. That includes 0.39 W/(m K) of tunnelling, which was calculated again with the walls' scattering added to the modes' widths. Of the heat in those grains, tunnelling aside, half is carried below 52 cm⁻¹ and nine tenths below 209, and the lowest three branches carry 64%. With tunnelling, the conductivity within such a grain is 0.78 W/(m K) along a, 0.76 along b and 0.67 along c. Tunnelling isn't calculated again for the mean values without four-phonon scattering and with one isotope of each element, but is held at 0.39 W/(m K).", "By the fitted force constants, the lowest optical mode at Γ is 62 cm⁻¹, with 55% of its kinetic energy on Ba, 29% on O (19% on O3) and 11% on K; and the lowest mode of the waves that double the cell, at q = (0, 0, 1/2), is 41 cm⁻¹, moving the atoms mostly along b, with 52% of its kinetic energy on Ba, 25% on O (14% on O3), 12% on K and 10% on P. A mode can be low because its atoms are heavy, so these shares needn't show which atom is held most loosely.", "At 600 K its phonons are strongly damped. Heat then also shifts their frequencies, which is left out, and can change the value by a third or more. The widths and the four-phonon share may be too high, and the conductivity too low, since the crystal has stiff bonds, with phonons up to 1099 cm⁻¹, and where such bonds swing, as in a molecular ion, this method can overstate four-phonon scattering.", "A separate calculation of its harmonic spectrum, by frozen waves, found no imaginary mode at its own wavevectors."]}, "run_times": {"this_property": ["Drawing of randomly displaced supercells: 3 s on 4 vCPUs (AMD EPYC).", "r²SCAN single point, 47 runs: from 20 s (140 atoms, 1 k-point) to 2.9 min (140 atoms, 6 k-points) on 4 vCPUs, summing to 46 min.", "r²SCAN single point, 5 runs: from 10 s (84 atoms, 4 k-points) to 34 s (140 atoms, 4 k-points) on 16 vCPUs, summing to 1.9 min.", "r²SCAN single point, 2 runs (140 atoms, 4 k-points): 3 s each on one H100 GPU.", "r²SCAN DFPT permittivity and Born charges with their ground state (28 atoms, 24 k-points, further k-points of its own for the field's response): 83 s on 4 vCPUs (Intel Xeon).", "phono3py and FourPhonon, phonon Boltzmann transport with three-phonon scattering and randomly sampled four-phonon processes, after a fit of force constants to given forces (28 atoms, 225 three-phonon q-points): 4.1 min on 16 vCPUs (AMD EPYC).", "Together these used 4.8 vCPU-hours and 6 s of an H100."]}}